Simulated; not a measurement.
{"formula": "Na2PuSe2S", "space_group": "C2/m", "property": "magnetic ground state among collinear orders", "method": {"name": "r²SCAN", "program": "dft", "known_error": "On compounds of Ce, Yb and the actinides in our tests, it told rightly whether a magnet has a net moment or is an antiferromagnet in 29 of 41, and gave moments to 30 of 43 that have no magnetic order."}, "notes": ["The moments are spins alone, and a site's is that within a sphere whose radius is about 0.4 of its atom's shortest bond.", "The values with spin–orbit coupling rest on a further run, with no atom moved and the spins started along c. All the others leave it out. A small change in an actinide's spin doesn't show that the coupling matters little.", "A partly filled 5f shell has several states in r²SCAN, and a calculation can end in one that is up to 0.1 eV per atom above the lowest, with another gap and another ranking of the magnetic orders.", "The moments on plutonium are the spins alone, without the orbital moment, which opposes the spin and is usually as large or larger. The real moments on plutonium, and their order, may be quite different, or they may vanish. With five 5f electrons plutonium's real moment is about 1 μB at most, and with six it is zero, so a larger spin here doesn't mean a larger real moment.", "r²SCAN puts the filled 5f levels of plutonium too high and the empty ones too low, so the real gap may be much wider than r²SCAN's."], "caution": "Some of these results are doubtful; see the notes after them.", "structure": {"cell": {"a": 7.155, "b": 12.461, "c": 7.156, "beta": 110.04}, "sites": [["Na", "2a", 0, 0, 0], ["Na", "2d", 0, 0.5, 0.5], ["Na", "4g", 0, 0.3466, 0], ["Pu", "4h", 0, 0.1622, 0.5], ["Se", "8j", 0.2461, 0.1773, 0.2656], ["S", "4i", 0.2154, 0, 0.7244]], "relaxed_in": "r²SCAN", "starting_structure": "a calculated one from the Open Quantum Materials Database"}, "values": {"magnetic_order": "ferromagnetic", "kind_of_order_is_decided_in_this_method": false, "net_moment_μB_per_formula_unit": 4.0, "magnetisation_T": 0.31, "site_moments_μB": {"Pu": 4.12, "Se": -0.12, "S": -0.08}, "with_spin_orbit": {"sizes_of_spin_moments_μB": {"Pu": 3.91}, "net_spin_moment_μB_per_formula_unit": 3.87}, "without_it_on_the_same_k_points": {"sizes_of_spin_moments_μB": {"Pu": 4.12}, "net_spin_moment_μB_per_formula_unit": 4.0}, "list_of_orders": [{"order": "spins opposed in none of the Pu–Pu pairs at 3.99 Å, none at 4.22 Å and 1/3 at 7.14 Å", "energy_meV_per_magnetic_atom": -0.1}, {"order": "parallel spins", "energy_meV_per_magnetic_atom": 0}, {"order": "spins opposed in all of the Pu–Pu pairs at 3.99 Å, none at 4.22 Å and 2/3 at 7.14 Å", "energy_meV_per_magnetic_atom": 4.7}, {"order": "spins opposed in all of the Pu–Pu pairs at 3.99 Å, none at 4.22 Å and all at 7.14 Å", "energy_meV_per_magnetic_atom": 5.0}]}, "ground_state": {"method": "r²SCAN", "program": "dft", "energy_above_hull_meV_per_atom": 3}, "notes_on_the_results": {"notes": ["By their coarse meshes of k-points, the list's energies can be several meV off.", "The magnetic order is undecided, since the lowest states are too close to rank with confidence. One of them has opposed spins and no net moment, and the values are for another.", "No state is clearly lower than this one, of those found from 13 collinear starts. The list's distances and energies, per Pu, are from rougher runs with fewer k-points, on the structure to which parallel spins first relaxed. With the two compared states relaxed and with the full k-points, the best other state lies 0.2 meV per Pu lower. That is so slight that parallel spins are shown by convention. The gap depends on the order: in r²SCAN and on the same k-points, another state, with opposed spins and no net moment, has a gap that is 0.07 eV wider. The list leaves out further states, from +7.5 up."]}}